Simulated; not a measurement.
{"material": "amorphous SiO₂/largely crystalline HfO₂ with an oxide layer of Zr, at 3.6×10¹⁴ cations/cm²", "family": "thinner and thicker dipole layers between amorphous silica and largely crystalline hafnia", "design": {"dopant": "Zr", "codopant": null, "share": 50, "cations": 4}, "added_cations_1e14_per_cm2": {"Zr": 3.63}, "method": "Learned potentials made this structure. NEP89 quenched the two films, and PET-MAD relaxed them, and then, with every mass set to 25 u, melted the middle of the stack at 5000 K, held it at 3200 K for 4.5 ps, cooled it to 1400 K in 9 ps and then to 100 K, and relaxed it. r²SCAN at 500 eV (PAW, Γ point, dipole correction) then relaxed it for up to 12 steps, towards 0.12 eV/Å. Atoms tagged 0 stayed where the potentials put them, and those tagged 2 moved as one body. The undoped stacks' and crystalline oxides' values were calculated beforehand in the DFT code, with the same PAW files. A threshold shift is the vacuum step of a blank, which is the same stack with a layer of HfO₂, less this stack's. The blank's layer has as many cations as this one. What HSE06 adds to the blank is taken from a blank with eight. No cell was tested for whether bonds still join the silica to the hafnia.", "check_against_measurements": "At this dose the method failed its check. With La, Al and Y, mean shifts from the blank were 0.165 V off, where predicting no shift gives 0.166, though the three came out in the measured order. From the stack with no layer, which wasn't the check's zero, they were 0.05 V off. The measured values were interpolated or scaled from other doses, and the other elements and quantities are unchecked at this one. No measured shift was compared for Zr.", "limits": "There is no silicon channel, gate metal or fixed charge, and the layer was put at the interface by hand. The potentials have no explicit long-range electrostatics. PET-MAD's energies favour large dipoles more than r²SCAN's do, so it probably exaggerates differences between layers. The slab's free faces can set its gap. The melt's height is fixed by an assumed volume for each oxide, which the added thickness mostly repeats.", "note": "This is one small glass. Its step scatters from glass to glass by 0.6 to 1.2 V, depending on the layer, so only the mean of many is a prediction. A state's shares are as the DFT code divides it among the atoms, and another division would give other shares.", "zero_of_the_shifts": "The blank only adds HfO₂ to HfO₂, which should shift nothing, yet its vacuum step lies 0.21 ± 0.05 V from that of the stack with no layer, for an unknown cause. So the zero of these shifts is unsure by about that much, and those from the blank were mostly more negative than the measured ones. This layer's mean shift is negative from the blank and positive from the stack with no layer, so the calculation doesn't show which way it moves a threshold.", "threshold_shift_of_all_cells_V": {"mean": -0.005, "standard_error": 0.066, "cells": 126, "mean_from_the_stack_with_no_layer": 0.207}, "r2SCAN": {"vacuum_step_hafnia_less_silica_eV": -0.753, "slab_gap_eV": 3.927, "highest_filled_state_shares": {"O": 0.95, "Si": 0.0, "Hf": 0.05, "Zr": 0.0}, "lowest_empty_state_shares": {"O": 0.39, "Si": 0.02, "Hf": 0.12, "Zr": 0.47}, "threshold_shift_V": -0.163, "largest_force_left_eV_per_angstrom": 0.063, "dopants": {"Zr": {"effective_coordination_number": 4.72, "oxygen_bond_angstrom": 2.062, "share_of_its_oxygens_on_Si": 0.4, "share_of_its_oxygens_on_Hf": 0.75}}, "Si_O_Si_bridges": 43, "oxygens_on_one_Si": 10, "O_O_bonds": 0}, "structure_from_the_learned_potentials": {"cell_angstrom": [10.5, 10.5, 28.0], "elements": "O Si O O O O O O Si Si O O O Si O O O Si O O Si O O O Si Si O Si Si Si Si O O O O O O Si Si O Si O Si O O O O O Si Si O O O Si O O O Si O O Si O Si O O Si Si O O O O O Hf O O O Hf O O O O O O O O O Hf O Hf O O O O O O O Hf O O O O O Hf O Hf O O O Hf O Hf Hf Hf O O O Hf O Hf Hf O O O Hf Hf O Hf O Hf O O Hf O O O Hf O Hf Hf Hf O Hf O O Zr O O O O O Zr O O Zr O Zr", "tags": "110000110001111101010001101100011000100010010101110001001001010101101000212111222211222212122122111221111212222212121111211221222122111112122111111111111111", "positions_angstrom": [[8.042, 4.431, 12.195], [0.894, 0.937, 9.513], [7.84, 9.416, 5.861], [8.157, 5.403, 7.651], [1.144, 0.239, 6.108], [3.814, 4.537, 5.849], [7.332, 9.298, 10.624], [6.411, 0.991, 10.018], [5.002, 1.686, 6.384], [2.759, 5.348, 6.811], [5.724, 2.92, 5.638], [2.646, 2.884, 11.831], [4.956, 1.745, 12.753], [4.274, 2.947, 11.907], [5.796, 7.922, 12.187], [4.852, 9.193, 10.135], [7.448, 3.324, 9.159], [9.437, 4.911, 11.583], [1.737, 1.59, 8.23], [4.562, 4.296, 12.838], [8.158, 5.497, 6.023], [0.932, 2.723, 5.91], [3.029, 6.828, 6.23], [9.402, 4.905, 9.98], [9.883, 7.941, 11.798], [9.995, 9.21, 8.914], [9.821, 8.38, 10.261], [1.073, 2.611, 12.089], [6.322, 9.556, 6.427], [4.019, 7.942, 6.846], [8.679, 4.283, 8.701], [4.931, 6.267, 10.31], [8.551, 8.343, 12.635], [1.177, 5.092, 6.71], [6.14, 9.698, 8.045], [0.122, 8.522, 5.865], [0.709, 2.049, 13.597], [4.744, 5.787, 8.708], [5.435, 4.437, 6.092], [9.903, 0.354, 8.963], [4.66, 7.811, 10.995], [5.652, 0.36, 5.767], [0.051, 3.935, 6.488], [4.316, 7.946, 16.789], [9.838, 3.474, 7.883], [5.008, 3.12, 10.409], [8.956, 8.503, 7.901], [1.712, 10.258, 10.343], [2.049, 9.37, 11.699], [6.076, 2.409, 9.343], [4.578, 7.365, 8.282], [5.369, 8.294, 6.014], [9.338, 4.465, 5.534], [7.084, 8.952, 12.216], [8.583, 6.984, 5.623], [2.973, 9.179, 6.755], [0.518, 1.994, 10.697], [1.333, 9.26, 6.712], [5.412, 1.902, 7.929], [0.126, 3.978, 12.272], [9.041, 8.372, 6.279], [6.922, 10.13, 13.325], [1.845, 1.586, 6.611], [0.739, 8.604, 12.328], [5.596, 4.886, 7.655], [3.546, 8.096, 15.401], [6.2, 9.934, 9.644], [3.397, 1.702, 6.201], [3.125, 8.121, 11.5], [3.217, 5.222, 8.394], [0.969, 8.95, 8.269], [6.674, 5.241, 5.394], [6.64, 7.737, 22.18], [10.172, 10.148, 14.62], [0.096, 5.998, 22.553], [7.055, 6.944, 17.737], [4.916, 1.027, 14.739], [4.249, 9.519, 19.017], [2.538, 9.495, 22.6], [5.343, 9.486, 22.55], [2.857, 4.239, 20.777], [0.137, 4.25, 20.59], [4.504, 0.815, 16.891], [6.595, 2.279, 18.237], [2.539, 5.989, 22.594], [8.113, 0.74, 20.789], [6.639, 0.738, 22.177], [7.785, 9.491, 22.606], [0.073, 4.222, 18.469], [0.144, 0.741, 20.593], [6.83, 9.352, 18.453], [0.089, 2.502, 22.544], [2.863, 0.74, 20.785], [9.582, 9.586, 18.937], [5.394, 7.731, 20.592], [8.115, 7.744, 20.796], [10.408, 0.877, 18.282], [1.608, 4.697, 14.876], [3.92, 9.576, 14.776], [5.386, 4.236, 20.584], [2.533, 2.494, 22.595], [1.168, 5.575, 17.481], [5.648, 0.48, 18.525], [9.322, 5.933, 18.999], [2.932, 2.07, 17.224], [0.145, 7.756, 20.6], [9.02, 0.787, 16.818], [8.109, 4.246, 20.783], [3.977, 5.988, 21.067], [7.78, 2.491, 22.595], [9.227, 5.994, 21.08], [1.389, 4.243, 22.173], [5.304, 7.828, 18.445], [5.392, 0.733, 20.589], [2.98, 1.836, 15.108], [5.342, 5.982, 22.545], [7.782, 6.339, 15.898], [1.426, 0.576, 16.878], [8.716, 7.821, 18.483], [0.747, 6.536, 15.889], [5.338, 2.489, 22.542], [7.006, 4.469, 17.013], [6.575, 5.669, 14.489], [1.395, 7.744, 22.183], [1.39, 0.743, 22.178], [3.814, 4.005, 16.84], [3.978, 9.49, 21.072], [7.785, 5.987, 22.604], [9.223, 2.495, 21.07], [9.879, 3.482, 16.588], [0.095, 9.502, 22.564], [3.973, 2.49, 21.066], [4.142, 2.465, 18.917], [9.286, 2.533, 18.887], [9.649, 7.428, 16.786], [3.666, 4.562, 14.866], [9.586, 5.666, 14.939], [6.635, 4.238, 22.172], [7.9, 2.535, 16.716], [9.231, 9.494, 21.084], [2.864, 7.742, 20.788], [5.354, 4.108, 18.296], [7.567, 8.264, 15.427], [4.607, 5.919, 18.887], [10.225, 3.7, 14.623], [3.703, 6.545, 14.792], [1.34, 2.619, 18.418], [1.87, 8.243, 15.482], [6.806, 0.978, 15.621], [8.233, 3.097, 14.639], [8.202, 10.044, 15.016], [5.341, 3.114, 14.974], [2.354, 10.432, 12.864], [6.626, 3.985, 13.604], [9.987, 6.357, 11.992], [1.582, 0.081, 14.737]]}, "structure_after_r2SCAN": {"cell_angstrom": [10.5, 10.5, 28.0], "elements": "O Si O O O O O O Si Si O O O Si O O O Si O O Si O O O Si Si O Si Si Si Si O O O O O O Si Si O Si O Si O O O O O Si Si O O O Si O O O Si O O Si O Si O O Si Si O O O O O Hf O O O Hf O O O O O O O O O Hf O Hf O O O O O O O Hf O O O O O Hf O Hf O O O Hf O Hf Hf Hf O O O Hf O Hf Hf O O O Hf Hf O Hf O Hf O O Hf O O O Hf O Hf Hf Hf O Hf O O Zr O O O O O Zr O O Zr O Zr", "tags": "110000110001111101010001101100011000100010010101110001001001010101101000212111222211222212122122111221111212222212121111211221222122111112122111111111111111", "positions_angstrom": [[8.267, 4.16, 11.998], [0.913, 0.912, 9.493], [7.84, 9.416, 5.861], [8.157, 5.403, 7.651], [1.144, 0.239, 6.108], [3.814, 4.537, 5.849], [7.392, 9.337, 10.621], [6.458, 0.997, 9.988], [5.002, 1.686, 6.384], [2.759, 5.348, 6.811], [5.724, 2.92, 5.638], [2.838, 2.931, 11.674], [5.114, 1.651, 12.569], [4.458, 2.915, 11.832], [5.916, 7.911, 12.162], [4.919, 9.188, 10.156], [7.448, 3.324, 9.159], [9.574, 4.901, 11.479], [1.737, 1.59, 8.23], [4.833, 4.227, 12.774], [8.158, 5.497, 6.023], [0.932, 2.723, 5.91], [3.029, 6.828, 6.23], [9.488, 4.986, 9.884], [9.932, 7.967, 11.787], [9.995, 9.21, 8.914], [9.832, 8.379, 10.251], [1.272, 2.699, 11.923], [6.322, 9.556, 6.427], [4.019, 7.942, 6.846], [8.679, 4.283, 8.701], [5.04, 6.246, 10.284], [8.694, 8.599, 12.648], [1.177, 5.092, 6.71], [6.14, 9.698, 8.045], [0.122, 8.522, 5.865], [0.95, 2.097, 13.393], [4.744, 5.787, 8.708], [5.435, 4.437, 6.092], [9.903, 0.354, 8.963], [4.763, 7.775, 10.975], [5.652, 0.36, 5.767], [0.051, 3.935, 6.488], [4.931, 7.864, 16.497], [9.838, 3.474, 7.883], [5.079, 3.167, 10.318], [8.956, 8.503, 7.901], [1.719, 10.215, 10.306], [2.151, 9.276, 11.605], [6.108, 2.405, 9.309], [4.578, 7.365, 8.282], [5.369, 8.294, 6.014], [9.338, 4.465, 5.534], [7.146, 9.012, 12.214], [8.583, 6.984, 5.623], [2.973, 9.179, 6.755], [0.606, 2.031, 10.618], [1.333, 9.26, 6.712], [5.412, 1.902, 7.929], [0.409, 4.127, 12.086], [9.041, 8.372, 6.279], [6.934, 10.155, 13.354], [1.845, 1.586, 6.611], [0.874, 8.468, 12.249], [5.596, 4.886, 7.655], [3.98, 8.046, 15.233], [6.244, 9.943, 9.639], [3.397, 1.702, 6.201], [3.202, 8.006, 11.398], [3.217, 5.222, 8.394], [0.969, 8.95, 8.269], [6.674, 5.241, 5.394], [7.27, 7.655, 21.927], [10.637, 10.08, 14.473], [0.726, 5.916, 22.3], [7.622, 6.84, 17.551], [5.439, 0.874, 14.522], [4.844, 9.438, 18.757], [3.168, 9.413, 22.348], [5.973, 9.404, 22.297], [3.487, 4.157, 20.524], [0.767, 4.168, 20.337], [5.031, 0.687, 16.635], [7.147, 2.219, 18.086], [3.169, 5.907, 22.342], [8.743, 0.658, 20.536], [7.269, 0.656, 21.924], [8.415, 9.409, 22.353], [0.655, 4.179, 18.226], [0.774, 0.659, 20.34], [7.41, 9.276, 18.171], [0.719, 2.42, 22.291], [3.492, 0.658, 20.532], [10.158, 9.505, 18.705], [6.024, 7.649, 20.339], [8.745, 7.662, 20.543], [10.972, 0.786, 18.093], [2.016, 4.581, 14.671], [4.31, 9.497, 14.552], [6.016, 4.154, 20.331], [3.163, 2.412, 22.342], [1.735, 5.535, 17.22], [6.225, 0.394, 18.251], [9.92, 5.852, 18.745], [3.466, 1.946, 17.017], [0.775, 7.674, 20.348], [9.582, 0.721, 16.616], [8.739, 4.164, 20.53], [4.607, 5.906, 20.814], [8.41, 2.409, 22.342], [9.857, 5.912, 20.827], [2.019, 4.161, 21.92], [5.876, 7.744, 18.194], [6.022, 0.651, 20.336], [3.368, 1.72, 14.938], [5.972, 5.9, 22.292], [8.271, 6.262, 15.701], [1.995, 0.412, 16.786], [9.289, 7.75, 18.243], [1.282, 6.483, 15.64], [5.968, 2.407, 22.289], [7.483, 4.39, 16.792], [6.957, 5.65, 14.349], [2.025, 7.662, 21.93], [2.019, 0.661, 21.925], [4.308, 3.91, 16.64], [4.608, 9.408, 20.819], [8.415, 5.905, 22.351], [9.852, 2.413, 20.817], [10.356, 3.491, 16.41], [0.725, 9.42, 22.311], [4.603, 2.408, 20.813], [4.707, 2.349, 18.672], [9.857, 2.462, 18.651], [10.207, 7.368, 16.556], [4.021, 4.471, 14.719], [10.054, 5.663, 14.723], [7.265, 4.156, 21.919], [8.45, 2.462, 16.596], [9.861, 9.412, 20.831], [3.493, 7.66, 20.535], [5.879, 4.023, 18.07], [8.067, 8.212, 15.294], [5.16, 5.847, 18.642], [10.614, 3.681, 14.445], [3.916, 6.478, 14.656], [1.888, 2.563, 18.155], [2.323, 8.28, 15.41], [7.337, 0.927, 15.528], [8.635, 3.09, 14.52], [8.69, 9.99, 14.889], [5.761, 2.934, 14.784], [2.596, 10.309, 12.728], [6.991, 3.917, 13.543], [9.774, 6.396, 12.003], [2.069, -0.049, 14.666]]}, "run_times": ["melt and quench of 2 cells with the learned potential PET-MAD, 64 runs (156 atoms): 1,876 to 5,556 s each on 4 vCPUs (AMD EPYC, Intel Xeon).", "r²SCAN relaxation, 128 runs (156 atoms): 100 to 693 s each on 16 vCPUs (AMD EPYC, Intel Xeon).", "HSE06 single point, 4 runs (156 atoms): 367 to 879 s each on 16 vCPUs (AMD EPYC, Intel Xeon)."]}